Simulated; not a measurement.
{"formula": "Ba2Ir2Ga", "space_group": "C2/c", "property": "electric field gradients and quadrupole couplings", "method": {"name": "r²SCAN", "program": "dft", "known_error": "These runs use's own PAW data, which differ from the ground state's."}, "notes": ["The gradients are for atoms at rest. Vzz is the tensor's principal value of largest size. A coupling is the size of eQVzz/h, for the isotope's tabulated quadrupole moment Q (Stone, IAEA, INDC(NDS)-0833, 2021).", "Spin–orbit coupling is left out, which can move the gradients at and beside Ir. In our tests it moved some heavy elements' by next to nothing, and Bi's in Bi₂Se₃ by over half."], "caution": "Some of these results are doubtful; see the notes after them.", "values": {"sites": {"Ba": {"Vzz_1e21_V_per_m2": -17.6, "asymmetry": 0.98, "isotope": "137Ba", "quadrupole_coupling_size_MHz": 100, "highest_NQR_line_MHz": 57.7}, "Ir": {"Vzz_1e21_V_per_m2": -23.3, "asymmetry": 0.54, "Vzz_axis": "towards a neighbouring Ir", "isotope": "191Ir", "quadrupole_coupling_size_MHz": 459, "highest_NQR_line_MHz": 241}, "Ga": {"Vzz_1e21_V_per_m2": -8.38, "asymmetry": 0.71, "isotope": "69Ga", "quadrupole_coupling_size_MHz": 34.6, "highest_NQR_line_MHz": 18.7}}}, "structure": {"cell": {"a": 10.136, "b": 6.447, "c": 7.836, "beta": 101.52}, "sites": [["Ba", "8f", 0.146, 0.1367, 0.1372], ["Ir", "8f", 0.1401, 0.3521, 0.5106], ["Ga", "4e", 0, 0.5666, 0.25]], "relaxed_in": "r²SCAN", "starting_structure": "a calculated one from the Alexandria database"}, "ground_state": {"method": "r²SCAN", "program": "dft", "energy_above_hull_meV_per_atom": 75, "magnetic_order": "none"}, "notes_on_the_results": {"notes": ["By Löwdin's projections in the DFT code, Ir's d orbitals hold 8.16 electrons, and dxy + dx²−y² − (dxz + dyz)/2 − dz² is +0.26, with z along the axis of Vzz. These counts move charge from anions to cations, so they compare only between sites with like neighbours, and to about 0.03 electron. A positive imbalance makes Vzz more positive, but uneven p orbitals, which aren't counted, often outweigh it.", "The gradient at Ir is less sure than the known error says.", "At Ba and Ga, a coarser mesh of k-points may change the gradient by up to a quarter, or by 0.04 × 10²¹ V/m² where it is small.", "Where the asymmetry is near 1, Vzz's sign and axis say little."]}, "run_times": {"this_property": ["r²SCAN single point with electric field gradients (10 atoms, 1,680 k-points): 95 s on 16 vCPUs (Intel Xeon).", "r²SCAN single point with electric field gradients on a coarser k-mesh as a check (10 atoms, 768 k-points): 1.9 min on 4 vCPUs (Intel Xeon).", "r²SCAN single point (10 atoms, 384 k-points): 21 s on 16 vCPUs (AMD EPYC).", "Together these used 39 vCPU-minutes."]}}